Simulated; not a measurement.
{"formula": "Pb2ZrTiO6", "space_group": "R3m", "property": "core-level binding energy in X-ray photoemission", "of": {"line": "Zr 3d5/2"}, "method": {"name": "HSE06 without the valence electrons' spin–orbit coupling, with a core electron taken out of one atom in a supercell of 80 atoms, and the valence electrons relaxed (ΔSCF)", "program": "dft", "known_error": "In our tests without moments, this calculation in HSE06 put 15 measured lines of elements past Ti too low by 0.4 to 2.8 eV, so only differences between one element's crystals should be set against measurements."}, "notes": ["The hole leaves the supercell charged. The DFT code adds 0.33 eV for its periodic images, with the electrons' permittivity of 5.8 to 6.3 that it gives in r²SCAN.", "Counted from the valence band's top, an energy tells as much of that top as of the atom's charge, and a spectrum that is counted from the Fermi level would lie higher.", "The energies are the calculation's own, with no measured line to set their scale. In the supercell, the DFT code's search for a lower state of the electrons was off. Satellites, vibrations and surfaces are left out.", "The remaining notes are on the crystal's structure and ground state.", "In a wide-gap oxide of Ti, V, Nb, Ta, Mo or W, the gap in r²SCAN is typically 0 to 15% below the measured edge of absorption, by our tests."], "caution": "The crystal's structure or ground state is in some doubt; see the notes after the results.", "values": {"binding_energy_from_the_valence_band_top_eV": 178.22, "counted_from": "the valence band's top"}, "structure": {"cell": {"a": 5.735, "c": 14.245}, "sites": [["Pb", "3a", 0, 0, 0], ["Pb", "3a", 0, 0, 0.4975], ["Zr", "3a", 0, 0, 0.7296], ["Ti", "3a", 0, 0, 0.2297], ["O", "9b", 0.1667, 0.8333, 0.2936], ["O", "9b", 0.1768, 0.8232, 0.7987]], "relaxed_in": "r²SCAN", "starting_structure": "a calculated one from the Materials Project"}, "ground_state": {"method": "r²SCAN", "program": "dft", "energy_above_hull_meV_per_atom": 31, "magnetic_order": "none"}, "notes_on_the_results": {"notes": ["The same calculation in plain r²SCAN gives 179.82 eV. Part of that difference is the core's own, and alike in all of the element's crystals.", "The remaining notes are on the crystal's structure and ground state.", "Another structure of this formula, one from the Materials Project in space group P4mm, lies 10 meV per atom below the crystal."]}, "run_times": {"this_property": ["HSE06 single point (10 atoms, 32 k-points): 11 s on 16 vCPUs (AMD EPYC).", "r²SCAN DFPT permittivity and Born charges with their ground state (10 atoms, 4×4×4 k-mesh, further k-points of its own for the field's response): 21 s on 4 vCPUs (AMD EPYC).", "pydefect, image-charge correction: 2 s on 4 vCPUs (AMD EPYC).", "HSE06 ΔSCF core-level binding energy from a ground state and a spin-polarised core-hole run (80 atoms, 4 k-points): 14 min on 16 vCPUs (AMD EPYC).", "r²SCAN single point (10 atoms, 32 k-points): 6 s on 4 vCPUs (AMD EPYC).", "r²SCAN ΔSCF core-level binding energy from a ground state and a spin-polarised core-hole run (80 atoms, 4 k-points): 52 s on 16 vCPUs (AMD EPYC).", "Together these used 4.0 vCPU-hours."]}}